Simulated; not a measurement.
{"formula": "HfFePt2", "space_group": "P4/mmm", "property": "orbital make-up of the electronic states", "method": {"name": "r²SCAN, with Löwdin's projections of the states", "program": "our DFT code", "known_error": "In our tests on 61 crystals, our DFT code and VASP agreed within 0.05 eV on a centre and 1 point on a share nine times in ten, but another choice of orbitals often changes a share by 10 to 60% of itself, and typically moves a centre by 0.1 eV, or by 0.3 for an early metal's d and 0.7 for a metal's p."}, "notes": ["Our DFT code projects the states on free atoms' orbitals, made orthogonal by Löwdin's method, and our own script averages over energy, so counts and shares are approximate.", "A shell's centre is the mean energy of the middle 80% of its filled states, over all its element's atoms, and its marks are the means around their 10% and 90% points. Its count includes its share of the bonds, so a formally empty shell has one too.", "Energies are from the Fermi level, and states are counted down to −12 eV, or −17 for Hf 5d. A shell may have gaps between its marks, so its centre is a mean and needn't be a level. Weight in a distant band can pull a mark far out, and the centre too.", "Densities of states are of both spins, and are converged to about 5%, except beside narrow peaks and in dips. Those at the Fermi level are averaged over about 0.1 eV, so beside a steep edge they take in its tail.", "The rest of the states lies in shells that aren't named, such as most elements' outer s, or in no orbital, as between the atoms. Most metals' empty p shells aren't projected on, so their neighbours' counts and shares take in part of that weight.", "These states are calculated without spin–orbit coupling, which would split Hf 5d and Pt 5d.", "The remaining notes are on the crystal's structure and ground state.", "r²SCAN puts the magnetic metals Cr, Fe and Co too low in energy beside many of their compounds, so one that has been made can seem unstable, most of all where that element is among its competing phases.", "r²SCAN can give a metal moments that are too large, or that the real one lacks, and can choose the wrong order."], "values": {"filled_shells": {"Hf 5d": {"electrons_per_atom": 3.1, "centre_eV": -3.82, "lower_mark_eV": -6.6, "upper_mark_eV": -1.0}, "Fe 3d": {"electrons_per_atom": 6.7, "centre_eV": -2.79, "lower_mark_eV": -5.1, "upper_mark_eV": -0.9}, "Pt 5d": {"electrons_per_atom": 8.9, "centre_eV": -4.4, "lower_mark_eV": -6.3, "upper_mark_eV": -2.2}}, "states_at_the_fermi_level_per_eV_per_atom": 0.38, "mean_states_per_eV_per_atom_in_ranges_from_the_fermi_level": {"−1.5 to 0 eV": 0.53, "−0.3 to 0 eV": 0.35, "0 to 0.3 eV": 0.51, "0 to 1.5 eV": 0.74}, "shares_at_the_fermi_level_percent": {"Fe 3d": 42, "Pt 5d": 22, "Hf 5d": 17, "the rest": 18}, "states_at_the_fermi_level_per_eV_per_atom_of_its_element": {"Hf 5d": 0.25, "Fe 3d": 0.64, "Pt 5d": 0.17}}, "structure": {"cell": {"a": 3.952, "c": 3.952}, "sites": [["Hf", "1a", 0, 0, 0], ["Fe", "1c", 0.5, 0.5, 0], ["Pt", "2e", 0, 0.5, 0.5]], "relaxed_in": "r²SCAN", "starting_structure": "a calculated one from the Alexandria database"}, "ground_state": {"method": "r²SCAN", "program": "our DFT code", "energy_above_hull_meV_per_atom": 74, "magnetic_order": "ferromagnetic"}, "notes_on_the_results": {"notes": ["Within 1.5 eV of the Fermi level the density of states, per eV and atom and averaged over about 0.1 eV, is highest (0.93) at the upper end of that range. Within 1.5 eV of the Fermi level it is lowest (0.31) at −0.50 eV."]}, "run_times": {"this_property": ["Our DFT code, r²SCAN single point with density of states (4 atoms, 9×9×9 k-mesh, 17×17×17 k-mesh for the density of states, spin-polarised): 42 s on 4 vCPUs (AMD EPYC)."]}}